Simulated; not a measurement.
{"formula": "Ca4MgN", "space_group": "Cmcm", "property": "orbital make-up of the electronic states", "method": {"name": "r²SCAN+rVV10, with Löwdin's projections of the states", "program": "our DFT code", "known_error": "In our tests on 61 crystals, our DFT code and VASP agreed within 0.05 eV on a centre and 1 point on a share nine times in ten, but another choice of orbitals often changes a share by 10 to 60% of itself, and typically moves a centre by 0.1 eV, or by 0.3 for an early metal's d and 0.7 for a metal's p."}, "notes": ["Our DFT code projects the states on free atoms' orbitals, made orthogonal by Löwdin's method, and our own script averages over energy, so counts and shares are approximate.", "The remaining notes are on the crystal's structure and ground state.", "r²SCAN+rVV10 can give a metal moments that are too large, or that the real one lacks, and can choose the wrong order."], "caution": "Some of these results are doubtful; see the notes after them.", "structure": {"cell": {"a": 5.062, "b": 18.574, "c": 7.185}, "sites": [["Ca", "4a", 0, 0, 0], ["Ca", "4c", 0, 0.4142, 0.25], ["Ca", "8f", 0, 0.1808, 0.5188], ["Mg", "4c", 0, 0.6141, 0.25], ["N", "4c", 0, 0.907, 0.25]], "relaxed_in": "r²SCAN+rVV10", "starting_structure": "a calculated one from the Alexandria database"}, "values": {"filled_shells": null, "shares_at_the_fermi_level_percent": null}, "ground_state": {"method": "r²SCAN+rVV10", "program": "our DFT code", "energy_above_hull_meV_per_atom": 37, "magnetic_order": "ferromagnetic", "kind_of_order_is_decided_in_this_method": false}, "notes_on_the_results": {"notes": ["A run for this analysis departs from the ground state's: a moment differs by 0.28 μB. So one of the two isn't converged, or they are in different states. For that reason its figures, which follow, don't count as the crystal's values. Filled states per atom, of the shells that this analysis covers, with their centre, and in brackets their mean energies around the 10% and the 90% mark: N 2p, 4.9 electrons at −2.39 eV (−3.11 to −1.42). Energies are from the Fermi level, and states are counted down to −12 eV. A shell may have gaps between its marks, and a little weight in a distant band can pull either one far out.", "A run for this analysis departs from the ground state's: a moment differs by 0.28 μB. So one of the two isn't converged, or they are in different states. For that reason its figures, which follow, don't count as the crystal's values. States at the Fermi level, per eV and per atom of each element: Ca 3d 0.369 and N 2p 0.061. So the states there are 57% Ca 3d, 2% N 2p and 40% in other orbitals. The d shell of Ca is wide enough to take in part of its neighbours' states, so its share can be too high. All the states, of both spins, per eV and atom: 0.428 at the Fermi level. Below it they average 0.737 over 0.3 eV and 0.520 over 1.5 eV, and above it 0.607 and 0.500. Averaged over about 0.1 eV, the curve that gives those means has 0.673 at its own Fermi level, so the figures at the Fermi level depend much on how the states are smeared and sampled. Within 1.5 eV of the Fermi level, and averaged over about 0.1 eV, that density is highest (1.04) at the upper end of that range. It is lowest (0.18) at +1.00 eV.", "The remaining notes are on the crystal's structure and ground state.", "The magnetic order is undecided, since no order with opposed spins was tried."]}, "run_times": {"this_property": ["Our DFT code, r²SCAN+rVV10 single point with density of states, 8 runs (12 atoms, 1,764-point k-mesh for the density of states, spin-polarised): from 1.9 min (245 k-points) to 4.9 min (968 k-points) on 16 vCPUs (AMD EPYC), summing to 25 min.", "Of these, the runs added for the analysis of the shells (methods run: r²SCAN+rVV10) used 3.2 vCPU-hours.", "Of these, the runs added for the analysis of the Fermi level (methods run: r²SCAN+rVV10) used 3.4 vCPU-hours.", "A calculation may also rest on runs that weren't added for it."]}}